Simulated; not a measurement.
{"formula": "Zr6CN", "space_group": "P-31c", "property": "plasma frequency and Fermi velocity", "method": {"name": "r²SCAN", "program": "The DFT code and BoltzTraP2 26.3.1", "known_error": "In our tests on 28 metals, its plasma frequencies missed the measured ones by 13% in the median and were mostly too high, most of all in the magnets Fe and FeSn, at 1.7 and 2.6 times the measured."}, "notes": ["BoltzTraP2 interpolated the bands from 208 irreducible k-points. The sums over the Fermi surface are at 300 K, without spin–orbit coupling. The plasma frequency is Drude's, unscreened. All electrons are taken to have one mean free path λ, which isn't calculated. Correlations that make electrons heavier are left out."], "values": {"plasma_frequency_eV": 2.3, "rms_fermi_velocity_1e5_m_per_s": 2.14, "resistivity_times_mean_free_path_1e-16_ohm_m2": 21.2, "lowest_plasma_frequency_eV": 2.25, "highest_plasma_frequency_eV": 2.39, "resistivity_times_mean_free_path_along_best_axis_1e-16_ohm_m2": 20.3, "resistivity_times_mean_free_path_along_worst_axis_1e-16_ohm_m2": 21.7}, "structure": {"cell": {"a": 5.715, "c": 10.59}, "sites": [["Zr", "12i", 0.0152, 0.3325, 0.1236], ["C", "2c", "1/3", "2/3", 0.25], ["N", "2b", 0, 0, 0]], "relaxed_in": "r²SCAN", "starting_structure": "a calculated one from the Alexandria database"}, "ground_state": {"method": "r²SCAN", "program": "dft", "energy_above_hull_meV_per_atom": 67, "magnetic_order": "none"}, "notes_on_the_results": {"notes": ["The plasma frequency is 2.25 eV in the ab plane and 2.39 along c, with a root mean square of 2.30. On their own k-mesh, these sums have 0.83 states per eV and atom at the Fermi level.", "The resistivity times λ is 21.7 × 10⁻¹⁶ Ω m² in the ab plane and 20.3 along c, with a harmonic mean of 21.2."]}, "run_times": {"this_property": ["r²SCAN single point with band energies, 5 runs (16 atoms, 196 k-points): from 11 s (bands at 40 k-points) to 46 s (bands at 320 k-points) on 16 vCPUs (AMD EPYC), summing to 1.8 min.", "BoltzTraP2, band interpolation and Boltzmann transport, 3 runs (16 atoms): from 3 s (10 bands, 40 irreducible k-points) to 3 s (11 bands, 208 irreducible k-points) on 4 vCPUs (Intel Xeon), summing to 9 s.", "Together these used 29 vCPU-minutes."]}}